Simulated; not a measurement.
{"formula": "YPtAg", "space_group": "P-1", "property": "orbital make-up of the electronic states", "method": {"name": "r²SCAN, with Löwdin's projections of the states", "program": "our DFT code", "known_error": "In our tests on 61 crystals, our DFT code and VASP agreed within 0.05 eV on a centre and 1 point on a share nine times in ten, but another choice of orbitals often changes a share by 10 to 60% of itself, and typically moves a centre by 0.1 eV, or by 0.3 for an early metal's d and 0.7 for a metal's p."}, "notes": ["Our DFT code projects the states on free atoms' orbitals, made orthogonal by Löwdin's method, and our own script averages over energy, so counts and shares are approximate.", "A shell's centre is the mean energy of the middle 80% of its filled states, over all its element's atoms, and its marks are the means around their 10% and 90% points. Its count includes its share of the bonds, so a formally empty shell has one too.", "Energies are from the Fermi level, and states are counted down to −12 eV, or −17 for Y 4d. A shell may have gaps between its marks, so its centre is a mean and needn't be a level. Weight in a distant band can pull a mark far out, and the centre too.", "Densities of states are of both spins, and are converged to about 5%, except beside narrow peaks and in dips. Those at the Fermi level are averaged over about 0.1 eV, so beside a steep edge they take in its tail.", "The rest of the states lies in shells that aren't named, such as most elements' outer s, or in no orbital, as between the atoms. Most metals' empty p shells aren't projected on, so their neighbours' counts and shares take in part of that weight.", "The d shell of Y is wide enough to take in part of the neighbours' states, so its weight in the filled states and at the Fermi level can be too high.", "These states are calculated without spin–orbit coupling, which would split Pt 5d."], "structure": {"cell": {"a": 5.079, "b": 5.191, "c": 5.458, "alpha": 77.61, "beta": 86.54, "gamma": 60.97}, "sites": [["Y", "2i", 0.1918, 0.0871, 0.2104], ["Pt", "2i", 0.1496, 0.2532, 0.6868], ["Ag", "2i", 0.4759, 0.5911, 0.7318]], "relaxed_in": "r²SCAN", "starting_structure": "a calculated one from the Alexandria database"}, "values": {"filled_shells": {"Y 4d": {"electrons_per_atom": 2.1, "centre_eV": -2.63, "lower_mark_eV": -5.3, "upper_mark_eV": -0.3}, "Pt 5d": {"electrons_per_atom": 9.1, "centre_eV": -3.11, "lower_mark_eV": -4.8, "upper_mark_eV": -2.0}, "Ag 4d": {"electrons_per_atom": 9.8, "centre_eV": -4.97, "lower_mark_eV": -5.7, "upper_mark_eV": -3.4}}, "states_at_the_fermi_level_per_eV_per_atom": 0.42, "mean_states_per_eV_per_atom_in_ranges_from_the_fermi_level": {"−1.5 to 0 eV": 0.39, "−0.3 to 0 eV": 0.43, "0 to 0.3 eV": 0.44, "0 to 1.5 eV": 0.43}, "shares_at_the_fermi_level_percent": {"Y 4d": 51, "Pt 5d": 10, "Ag 4d": 2, "the rest": 37}, "states_at_the_fermi_level_per_eV_per_atom_of_its_element": {"Y 4d": 0.64, "Pt 5d": 0.13, "Ag 4d": 0.026}}, "ground_state": {"method": "r²SCAN", "program": "our DFT code", "energy_above_hull_meV_per_atom": 91, "magnetic_order": "none"}, "notes_on_the_results": {"notes": ["Within 1.5 eV of the Fermi level the density of states, per eV and atom and averaged over about 0.1 eV, is highest (0.58) at −1.40 eV. It stays above half of that from −1.63 to −1.18 eV, which reaches beyond those 1.5 eV. Within 1.5 eV of the Fermi level it is lowest (0.25) at −1.10 eV."]}, "run_times": {"this_property": ["Our DFT code, r²SCAN single point with density of states (6 atoms, 448 k-points, 2,925-point k-mesh for the density of states): 93 s on 16 vCPUs (Intel Xeon)."]}}